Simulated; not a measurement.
{"formula": "SrZnO2", "space_group": "Pnma", "property": "large polarons", "method": {"name": "r²SCAN, by Fröhlich's model and Feynman's solution of it, from the band masses, the Born charges and the vibrations at Γ", "program": "dft", "known_error": "In our tests on six simple semiconductors and halides, the electrons' coupling lay within 20% of the value that follows from measurements in five (listed by Devreese, arXiv:cond-mat/0004497) and was half of it in CuCl (whose measured phonon we took from memory), and holes, edges of d or f bands and compounds of Pb, Bi or Po weren't tested."}, "notes": ["Masses are in electron masses, at the polar phonons' energy from each band edge, and α is the Fröhlich coupling. The model leaves out short-range forces, which can trap a carrier whatever its α.", "The remaining notes are on the crystal's structure and ground state.", "The gap in r²SCAN is typically 20 to 30% too narrow, by our tests."], "caution": "Some of these results are doubtful; see the notes after them.", "values": {"electron_frohlich_coupling": 1.65, "electron_polaron_binding_meV": 97, "electron_polaron_mass_m_e": 0.46, "hole_frohlich_coupling": 5.49, "hole_polaron_binding_meV": 351, "hole_polaron_mass_m_e": null, "mean_longitudinal_polar_phonon_meV": 58}, "structure": {"cell": {"a": 5.818, "b": 3.337, "c": 11.331}, "sites": [["Sr", "4c", 0.1924, 0.25, 0.1311], ["Zn", "4c", 0.2935, 0.25, 0.8689], ["O", "4c", 0.049, 0.25, 0.7418], ["O", "4c", 0.2619, 0.25, 0.4585]], "relaxed_in": "r²SCAN", "starting_structure": "a measured one from the Crystallography Open Database"}, "ground_state": {"method": "r²SCAN", "program": "dft", "energy_above_hull_meV_per_atom": 0, "magnetic_order": "none"}, "notes_on_the_results": {"notes": ["ε∞ is 3.88 and ε₀ is 13.2, and 1/ε∞ − 1/ε₀, as a mean over directions, is 0.181. The longitudinal polar modes that screen most lie between 39 and 72 meV.", "Electrons, at Γ: the conductivity mass is 0.34, and α uses ⟨√m⟩² = 0.34. Summed over the polar modes, α is 1.65, and with a mean phonon of 58 meV the length √(ħ/2mω) is 13.9 Å. The polaron is bound by 97.4 meV, and its mass is 0.46.", "Holes, at Γ: the conductivity mass is 1.9, and α uses ⟨√m⟩² = 4.0, over 2 bands. Summed over the polar modes, α is 5.49, and with a mean phonon of 59 meV the length √(ħ/2mω) is 4.0 Å. The polaron is bound by 351 meV, and its mass is 130. With the band's anisotropy, the coupling is taken to add to the polaron's mass as α = 9.15 would in a round band. The bands' mixing, which is left out, would make the polaron heavier. By direction and band, the masses run from about 0.46 to 61 or more, so one mass stands for them only roughly. The polaron's mass counts as no value, since at so strong a coupling it rises steeply with any error in α, and the carrier may trap itself.", "The remaining notes are on the crystal's structure and ground state.", "Learned potentials relaxed some other structures of this formula and put them higher, and DFT didn't calculate them, so one may still be lower."]}, "run_times": {"this_property": ["r²SCAN DFPT Γ-point phonons, permittivity and Born charges with their ground state (16 atoms, 64 k-points, 288-point k-mesh for the field's response in a reduced basis): 5.8 min on 16 vCPUs (AMD EPYC).", "r²SCAN single point with band energies (16 atoms, 40 k-points, bands at 56 k-points): 20 s on 4 vCPUs (AMD EPYC).", "Together these used 93 vCPU-minutes."]}}